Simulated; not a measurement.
{"film": "amorphous In–Zn oxide (In:Zn = 2:1)", "defect": "an oxygen vacancy", "method": "Plane-wave PAW DFT in VASP 6.6.1, with the potentials In_d, Ga_d_GW, Zn, O and H, at 450 eV, in a periodic amorphous cell of about 72 metal atoms, made self-consistent at the one k-point (¼, ¼, ¼). Each run begins with a rough one in PBEsol, which in a charged cell gives a BRMIX warning, as it starts from neutral atoms. Every run is a single point at a structure that r²SCAN relaxed in our DFT code, in a cell that a learned potential had quenched. A defect's structure is a minimum from a search about one site. It needn't be the lowest there, nor its charge the stable one. The cell has one defect for about 100 O, and a uniform background cancels any charge. Its O are matched to the perfect film's by the least movement, which also names any vacant site, and a distance from the defect is from the nearest of that site and its H. r²SCAN and LAK are meta-GGAs, and HSE06 is a screened hybrid. A shift is a core electron's binding energy, as XPS sees it, less its element's mean in the perfect cell. An initial-state shift has no hole, and is that of the depth of r²SCAN's 1s level, for the metals too. A shift with the hole comes from the cost in total energy of taking an electron from one atom's O 1s, In 3d, Ga 2p or Zn 2p shell and out of the cell, while the valence electrons relax, without spin, and the atoms and the other core electrons are held. That cost less the 1s level's depth is set against its mean over eight O, or two atoms of that metal, drawn at random from the perfect cell, and the difference is added to the initial-state shift. A defect's cell is aligned with the perfect one on the levels of the half of the atoms that lie furthest from the defect. The atoms described are any hydroxyl's O, the nearest metal to any H on metal and, where electrons are trapped, the nearby metal or pair of metals whose spheres gain most s electrons in r²SCAN. Beside an H, those must also match the metals that hold the electrons in our DFT code. If that leaves no O or no metal, the most changed one is added, which is that within 4 Å whose 1s level the defect moves most, up or down. In, Ga and Zn count as bonded to O within 2.65, 2.35 and 2.5 Å, and to H within 2.45, 2.2 and 2.25, and H to O within 1.3.", "film's_making": "The film is modelled by 8 cubic, periodic and stoichiometric cells of 168 atoms, with no surface and no hydrogen of their own. A learned potential cooled each from a melt, at 30 K/ps from 1,900 to 700 K, at no pressure. Most compositions were cooled more slowly, but those like this one then tend to crystallise. r²SCAN relaxed the cells to zero pressure, though a cube keeps a shear stress of about 1 GPa, and aged them: it put a vacancy (neutral, and +2) or a proton at each O, or a hydride beside each metal atom, relaxed, undid that and relaxed again, and kept any form that was over 0.04 eV lower with no O–O or metal–metal bond. A wider search can still find lower ones. A sputtered or ALD film isn't made so, and its structure may differ.", "known_errors": "An initial-state shift can have the wrong sign beside a defect: in our first 450 or so defects, r²SCAN's hole added 0.4 to 1.0 eV at a hydroxyl, and took 0.3 to 1.0 eV from a metal with trapped electrons, 0.2 ± 0.1 from a hydride's metal and 0.1 ± 0.2 from an O beside a vacancy. Beside a charged defect that was alone, with no free carriers, the shifts would be roughly 0.2 eV higher for each positive charge and lower for each negative one, which can be 100% of them, and that isn't added. The few drawn atoms leave the zero of the shifts with a hole unsure by about 0.04 eV, or 8% of a shift of 0.5 eV. In five defects' cells, a cutoff of 600 eV or four k-points moved r²SCAN's shifts by at most 0.01 eV, or 2% of their mean size. Between gases, such shifts were within about 5% of those of PySCF with all electrons, though each metal had only two or three gases. No larger cell was tried, and no second code has repeated a film.", "lab_check": "Against hydroxyls' measured O 1s shifts in eight crystalline hydroxides and oxyhydroxides, r²SCAN's were 14% (0.16 eV) off on average, mostly too small, which passes our bar of 25%. LAK's and HSE06's were 12% off. In amorphous InGaZnO₄, ZnGa₂O₄ and ZnAl₂O₄, seven separations of O 1s from a metal's line, less the same in that metal's own oxide, were 92% (0.23 eV) off in r²SCAN, which misses that bar, though the sources themselves scatter by 0.1 to 0.3 eV. The shifts of metal–metal bonds in GaSe and InSe had the right sign and were 33% too small, but are too few for a test. No shift at a vacancy or a hydride was checked.", "series": "XPS shifts: oxygen vacancies in amorphous In–Zn oxide (In:Zn = 2:1)", "cell": {"name": "cell 1, site 102", "atoms_with_no_defect": "In48 Zn24 O96", "side_Å": 13.05, "film's_density_g/cm³": 6.48}, "charge": "0", "metals_about_the_vacant_site_in_the_perfect_film": "In3", "atoms_within_4_Å_of_the_defect_or_described_below,_by_their_numbers_in_this_cell,_xyz_in_Å": "the vacant site: 0.00 0.00 0.00; In 28: -1.52 -0.63 0.05; In 22: 0.15 0.41 -1.98; In 35: 0.04 0.84 2.09; O 123: 1.42 -0.77 2.38; O 108: -1.92 -0.60 -2.09; O 136: 1.61 1.97 -1.48; O 103: -1.99 -0.03 2.32; O 155: -0.83 2.65 1.27; O 113: 2.87 -0.78 -0.77; O 121: -1.73 -2.42 1.00; O 73: 2.05 1.80 1.61; O 127: -3.14 0.82 -0.09; O 104: -1.13 2.04 -2.66; In 6: 1.33 3.28 0.38; In 12: 2.99 -1.57 1.24; Zn 61: 3.32 1.10 -1.13; Zn 58: -2.56 2.70 0.35; O 117: 1.00 -0.49 -3.61; Zn 52: -1.69 -2.05 2.95", "about_this_form": ["In r²SCAN this form's highest filled level lies over the conduction edge or within 0.3 eV of it, so in a larger cell the band may take its electrons."], "atoms": [{"line": "O 1s of atom 123", "is": "the most changed O within 4 Å", "neighbours_(and_how_many_O_each_metal_has)": "In at 2.08 Å (6 O), In at 2.10 Å (5 O), In at 2.14 Å (5 O)", "from_the_defect_Å": 2.88, "in_the_perfect_film": "In at 2.06 Å (6 O), In at 2.10 Å (5 O), In at 2.15 Å (6 O)", "moved_from_there_Å": 0.23, "initial-state_shift_in_r²SCAN_eV": -0.03, "of_which_the_change_from_the_perfect_film_eV": 0.18, "shift_with_the_hole_eV": {"r²SCAN": -0.19, "LAK": -0.2, "HSE06": -0.2}}, {"line": "In 3d of atom 28", "is": "a metal with a share of the trapped electrons", "neighbours": "O at 2.03, 2.18, 2.18 and 2.39 Å; nearest metal In at 2.83 Å", "from_the_defect_Å": 1.65, "in_the_perfect_film": "O at 2.01, 2.07, 2.13, 2.14 and 2.31 Å; nearest metal In at 3.14 Å", "moved_from_there_Å": 0.42, "s_electrons_gained_in_r²SCAN": 0.09, "initial-state_shift_in_r²SCAN_eV": 0.17, "of_which_the_change_from_the_perfect_film_eV": 0.54, "shift_with_the_hole_eV": {"r²SCAN": -0.49, "LAK": -0.59, "HSE06": -0.54}}, {"line": "In 3d of atom 22", "is": "a metal with a share of the trapped electrons", "neighbours": "O at 2.05, 2.18, 2.19 and 2.30 Å; nearest metal In at 2.83 Å", "from_the_defect_Å": 2.03, "in_the_perfect_film": "O at 2.05, 2.06, 2.16, 2.20 and 2.28 Å; nearest metal In at 3.18 Å", "moved_from_there_Å": 0.03, "s_electrons_gained_in_r²SCAN": 0.08, "initial-state_shift_in_r²SCAN_eV": 0.31, "of_which_the_change_from_the_perfect_film_eV": 0.44, "shift_with_the_hole_eV": {"r²SCAN": -0.34, "LAK": -0.42, "HSE06": -0.37}}], "other_atoms_within_4_Å": {"columns": "the atom (and its neighbours), its distance from the defect in Å, its initial-state shift in r²SCAN, and the change in that from the perfect film, in eV", "rows": ["In 35 (5 O, was 6 O) 2.25 0.10 0.50", "O 108 (In4) 2.90 -0.24 -0.12", "O 136 (In3Zn) 2.94 0.53 0.10", "O 103 (In3Zn2) 3.05 -0.11 0.14", "O 155 (In3Zn) 3.05 -0.06 0.16", "O 113 (In2Zn) 3.08 0.23 0.12", "O 121 (In2Zn) 3.14 -0.44 0.01", "O 73 (In3) 3.17 -0.25 0.15", "O 127 (In3Zn) 3.24 -0.01 -0.08", "O 104 (In4) 3.54 0.06 -0.06", "In 6 (6 O) 3.56 -0.28 0.03", "In 12 (5 O) 3.60 0.34 0.03", "Zn 61 (4 O) 3.68 0.01 0.08", "Zn 58 (4 O) 3.74 0.06 -0.05", "O 117 (In2Zn) 3.78 -0.17 -0.07", "Zn 52 (5 O) 3.97 -0.45 0.05"]}, "initial-state_shifts_in_r²SCAN_of_the_cell's_95_O": {"mean_change_from_the_perfect_film_of_the_11_within_4_Å_eV": 0.05, "greatest_eV": {"here": 0.81, "at_the_same_sites_in_the_perfect_film": 0.78}, "number_over_+0.8_eV": {"here": 1, "at_the_same_sites_in_the_perfect_film": 0}}, "mean_seconds_for_one_hole_on_16_vCPUs,_with_the_last_two_starting_from_r²SCAN's_orbitals": {"the start in PBEsol": 243, "r²SCAN": 502, "LAK": 544, "HSE06": 2409}, "run_times": ["r²SCAN ground state, with core levels and field gradients, in VASP, 2 runs (167 to 168 atoms): 480 to 677 s each on 16 vCPUs (AMD EPYC).", "single points with a core hole in r²SCAN, then LAK, then HSE06, in VASP, 3 runs (167 atoms): 3,134 to 4,207 s each on 16 vCPUs (AMD EPYC, Intel Xeon).", "LAK ground state, with core levels and field gradients, in VASP (167 atoms): 837 s on 16 vCPUs (Intel Xeon).", "HSE06 ground state, with core levels and field gradients, in VASP (167 atoms): 3,088 s on 16 vCPUs (AMD EPYC)."]}